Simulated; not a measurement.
{"step": "O–H → H on another O, sought towards the channel's middle, in a cell of charge +1", "site": "one of the stack's own O atoms", "place": "2.1 Å into the amorphous Al₂O₃ from interface 1, ZnO(11-20) under amorphous Al₂O₃", "stack": "amorphous Al₂O₃ on ZnO(11-20)", "series": ["a proton's hop in amorphous Al₂O₃, towards the channel's middle, in a stack of amorphous Al₂O₃ on ZnO(11-20), by its depth at interface 1, ZnO(11-20) under amorphous Al₂O₃"], "model": "The clean cell has 253 atoms and is 11.2 × 10.4 Å in the plane. It repeats 13 Å of ZnO and 12 Å of amorphous Al₂O₃, with no vacuum. The periodic stack has 13 Å of ZnO(11-20), at its own lattice, and 12 Å of amorphous Al₂O₃, with two abrupt interfaces and no hydrogen. The glass was melted and quenched between the crystal's faces, with springs to keep the crystal whole, on the learned potential NEP89, and then annealed on the learned potential PET-MAD, while a restraint kept the layers from polarising along the normal. This one was chosen from 8 that r²SCAN relaxed, by their energies, gaps, built-in fields and odd coordinations. r²SCAN aged it by keeping whichever of 210 local disturbances lowered it without ordering the glass further, and relaxed its atoms and its period. One that lowered it by 0.3 eV, at rough settings, wasn't kept. It is one model of many possible local structures. The disorder of so small a cell leaves a built-in field of about 0.7 V/nm in the film, in HSE06, which shifts its levels with depth.", "method": "Plane-wave PAW DFT in our DFT code, with waves that fade out about a cutoff of 510 eV and end at 561, the one k-point (¼, ¼, ¼) and 0.01 eV of Gaussian smearing. A model of springs sketched routes for this step, with its possible partners and the sides from which they meet. PET-MAD and another learned potential followed those, and proposed 2 routes. The meta-GGA r²SCAN took a single point at each one's top, and relaxed the ends of each, with all atoms free in a fixed lattice. It ran a climbing-image nudged elastic band of five inner images on 1 of them. The screened hybrid HSE06 then relaxed that route's ends and band again. The values in the double range-separated hybrid HISS are single points on HSE06's structures. A charge's periodic images are removed by this study's own solution of Komsa and Pasquarello's model for layered dielectrics. A band edge is the bulk's in the same functional, lined up by the potential in its layer. Every functional's start, top and end were solved with a search for lower electronic states. This is one step at one site of one model, and another mechanism can be lower. The energies have no vibrations, tunnelling or temperature.", "known_errors": "Against 10 measured activation energies of H₂'s reaction with dangling bonds and of the H's loss, with zero-point terms, HSE06 was 0.35 eV off on average (16% of their size). That missed our marks, but beat predicting no change between like cases. The others' mean misses were: HISS 0.36 eV (17%), r²SCAN 0.39 eV (18%). At the Si and Ge of a channel, its barriers counted from H₂ in the gas were on average 0.33 eV too low (21%), and its energies to free an H atom 0.48 eV too high (18%). Some of the measured barriers count from H₂ dissolved in the oxide, which could move that first error by 0.1 eV (6%) either way. Those are all in Si, SiGe, SiC or SiO₂, and no other material's, passivant's or step's energy was checked. In 162 cases drawn at random, a wider search from another seed found a top over 0.1 eV lower in r²SCAN for 11, by up to 1.05 eV (65% of its barrier). In 124 cases, VASP's r²SCAN barrier on the same structures differed by 0.01 eV on average (0.9%).", "notes": ["In HSE06 and r²SCAN the step between the relaxed ends differs from its name, as O188–H254 also breaks."], "conventions": "The reaction energy is the end's less the start's. Each is this route's own local minimum, with the reactants or the products side by side, and their lowest form can lie well under it. Atoms keep their numbers in the clean stack, but for added ones and the site's own H, which follow those, and z runs across the layers. Each near atom is given in one periodic image, so a bond may cross the cell's edge. An IAO charge is an atom's charge in our DFT code's intrinsic atomic orbitals. This thin cell's gap is wider than the bulk's, so it can hold a carrier on atoms that it would leave in a thick layer.", "bonds_in_HSE06": {"broken": ["O120–Al152", "Al152–O196", "O188–H254", "O222–H254"], "formed": ["Al176–O224", "O196–H254"]}, "barrier_eV": {"HSE06": 1.58, "HISS": 1.56, "r²SCAN": 1.55}, "reverse_barrier_eV": {"HSE06": 1.7, "HISS": 1.79, "r²SCAN": 1.62}, "reaction_energy_eV": {"HSE06": -0.13, "HISS": -0.23, "r²SCAN": -0.07}, "agreement_of_the_functionals": {"spread_of_the_barrier": "0.03 eV, or 2% of HSE06's barrier", "all_give_the_reaction_energy_one_sign": true}, "paths": {"HSE06": {"distance_along_it_angstrom": [0.0, 1.15, 2.41, 3.35, 4.25, 5.22, 6.09], "uncorrected_energy_eV": [0.0, 0.57, 1.56, 0.6, 0.41, 0.08, -0.13], "lengths_angstrom": {"O120–Al152": [2.08, 1.93, 1.9, 2.05, 2.13, 2.19, 2.39], "Al152–O196": [1.95, 1.95, 1.94, 2.12, 2.21, 2.72, 2.98], "Al176–O224": [2.66, 2.65, 2.61, 2.61, 2.7, 2.63, 2.29], "O188–H254": [1.35, 1.66, 2.56, 3.09, 3.49, 3.66, 3.77], "O196–H254": [3.01, 2.55, 1.35, 0.97, 0.97, 0.98, 0.97], "O222–H254": [1.05, 0.98, 1.14, 2.04, 2.52, 2.81, 3.17]}}, "r²SCAN": {"distance_along_it_angstrom": [0.0, 0.82, 1.8, 2.71, 3.84, 4.93, 6.19], "uncorrected_energy_eV": [0.0, 0.14, 0.96, 1.53, 0.53, 0.36, -0.06], "lengths_angstrom": {"O120–Al152": [2.09, 2.03, 1.89, 1.9, 2.07, 2.15, 2.4], "Al152–O196": [1.95, 1.95, 1.96, 1.95, 2.11, 2.54, 2.98], "Al176–O224": [2.68, 2.7, 2.65, 2.63, 2.65, 2.63, 2.28], "O188–H254": [1.33, 1.32, 2.01, 2.56, 3.25, 3.55, 3.79], "O196–H254": [3.0, 2.97, 2.2, 1.35, 0.97, 0.98, 0.97], "O222–H254": [1.07, 1.08, 0.97, 1.15, 2.21, 2.62, 3.18]}}}, "hydrogen's_vibrations_in_r²SCAN": {"moving_atoms_with_all_others_held": ["H254"], "harmonic_modes_per_cm": {"start": [1228, 1443, 1860], "top": ["410i", 1123, 1725], "end": [676, 1005, 3447]}, "zero_point_energy_to_add_eV": {"barrier": {"H": -0.104, "D": -0.074}, "reverse_barrier": {"H": -0.141, "D": -0.1}, "reaction_energy": {"H": 0.037, "D": 0.026}}}, "rates": {"about": "Estimates as (kT/h) exp(−barrier/kT), with any zero-point term above, and with no entropy or tunnelling. They are for atoms that already lie as at that end, so the supply of a reactant isn't in them. A barrier under 0.15 eV has none, nor has a path with no top between its ends, or an end that is held or that lies over a dip. The isotope ratio is from the harmonic partition functions of the modes above. An error of 0.1 eV is a factor of 18 at 125 °C, and of 6 at 400 °C.", "forward at 125 °C": {"log10_per_second": {"HSE06": -5.8, "HISS": -5.5, "r²SCAN": -5.4}, "spread_in_decades": 0.4, "rate_over_that_with_D_for_every_moving_H": 2.5}, "forward at 400 °C": {"log10_per_second": {"HSE06": 2.1, "HISS": 2.2, "r²SCAN": 2.3}, "spread_in_decades": 0.2, "rate_over_that_with_D_for_every_moving_H": 1.8}, "reverse at 125 °C": {"log10_per_second": {"HSE06": -6.8, "HISS": -8.0, "r²SCAN": -5.8}, "spread_in_decades": 2.2, "rate_over_that_with_D_for_every_moving_H": 3.7}, "reverse at 400 °C": {"log10_per_second": {"HSE06": 1.5, "HISS": 0.8, "r²SCAN": 2.1}, "spread_in_decades": 1.3, "rate_over_that_with_D_for_every_moving_H": 2.4}}, "electrons_in_HSE06": {"gap of ZnO, eV": 2.52, "start": {"iao_charges": {"H254": 0.34, "O196": -1.23, "O222": -0.79}}, "top": {"iao_charges": {"H254": 0.35, "O196": -1.12, "O222": -0.83}}, "end": {"iao_charges": {"H254": 0.35, "O196": -1.09, "O222": -0.91}}}, "ends_in_HSE06": {"start": [{"atom": "H254", "bonds_angstrom": {"O222": 1.052, "O188": 1.351}, "bond_angles_degrees": [176.4]}, {"atom": "O196", "bonds_angstrom": {"Al152": 1.947, "Zn58": 1.978, "Zn63": 2.014, "Zn53": 2.043}, "bond_angles_degrees": [103.7, 106.7, 106.7, 108.9, 115.0, 115.1]}, {"atom": "O222", "bonds_angstrom": {"H254": 1.052, "Al136": 1.836, "Al152": 2.077, "Al178": 2.113}, "bond_angles_degrees": [88.7, 89.4, 98.9, 101.4, 123.1, 143.1]}], "end": [{"atom": "H254", "bonds_angstrom": {"O196": 0.969}}, {"atom": "O196", "bonds_angstrom": {"H254": 0.969, "Zn58": 2.065, "Zn63": 2.065, "Zn53": 2.07}, "bond_angles_degrees": [86.9, 109.3, 110.0, 113.8, 117.4, 117.6]}, {"atom": "O222", "bonds_angstrom": {"Al152": 1.764, "Al136": 1.779, "Al178": 1.872}, "bond_angles_degrees": [93.7, 123.7, 142.5]}]}, "near_atoms_in_HSE06_angstrom": {"start": {"H254": [-0.9, -1.15, 0.4], "O222": [-0.61, -0.43, 1.12], "O196": [-0.05, 0.97, -1.56], "Al152": [-0.98, 1.34, 0.11], "Zn58": [-0.05, -0.99, -1.79], "Al136": [0.74, -1.57, 1.64], "O113": [0.54, 2.02, 0.81], "O232": [2.08, -0.47, 1.35], "O188": [-1.34, -2.02, -0.53], "O194": [-2.49, 0.6, -0.57], "Al177": [1.71, 1.29, 1.91], "Al133": [-2.87, -1.08, -0.24], "Zn63": [1.85, 1.63, -1.64], "Al178": [-1.78, -1.1, 2.74], "O246": [-1.95, 1.79, 1.69], "O184": [0.87, -3.01, 0.65], "O198": [-0.27, -2.06, 2.98], "O214": [-3.08, -1.42, 1.48], "O120": [-1.23, 3.35, -0.38], "Al135": [-0.87, -3.76, -0.09], "Zn53": [-0.97, 1.66, -3.25], "O224": [3.12, 2.26, 1.84], "O209": [-1.65, 0.24, 3.9], "O238": [1.98, 3.6, -1.62], "Zn57": [0.11, 4.21, -1.77], "Al176": [2.87, 4.18, 0.02]}, "top, those over 0.1 Å from the start": {"H254": [0.0, 0.0, 0.0], "O222": [-0.43, -0.32, 1.0], "O196": [0.13, 0.69, -1.16], "Al152": [-1.05, 1.52, 0.14], "Zn58": [-0.01, -1.18, -1.8], "Al136": [0.77, -1.61, 1.5], "O113": [0.49, 2.12, 0.91], "O188": [-1.32, -2.12, -0.6], "Al133": [-2.67, -1.05, -0.25], "Zn63": [1.89, 1.55, -1.58], "Al178": [-1.52, -0.79, 2.47], "O246": [-2.0, 1.72, 1.75], "O184": [0.91, -3.07, 0.58], "O198": [-0.23, -1.94, 2.88], "O214": [-2.95, -1.27, 1.51], "Zn53": [-1.13, 1.75, -3.56], "O209": [-1.81, 0.18, 3.88]}, "end, those over 0.1 Å from the start": {"H254": [0.12, 1.44, -1.1], "O222": [-0.83, -0.3, 1.37], "O196": [0.28, 0.95, -1.93], "Al152": [-1.26, 1.23, 0.6], "Zn58": [0.0, -1.08, -1.76], "Al136": [0.43, -1.56, 1.4], "O113": [0.35, 1.97, 0.72], "O232": [1.85, -0.47, 1.21], "O188": [-1.18, -2.04, -0.49], "O194": [-2.36, 0.6, -0.59], "Al177": [1.56, 1.26, 1.85], "Al133": [-2.66, -1.11, -0.18], "Zn63": [2.22, 1.66, -1.84], "O246": [-2.16, 1.91, 1.92], "Zn53": [-0.94, 1.69, -3.43], "O224": [2.89, 2.38, 1.71], "O209": [-1.61, 0.26, 4.03], "Al176": [2.86, 4.06, 0.15]}}, "other_routes_in_r²SCAN": ["Both its ends relaxed to the same bonds."], "run_times": ["r²SCAN relaxation in our DFT code (253 atoms): 73 s on 16 vCPUs (AMD EPYC).", "r²SCAN single point with a search for lower states in our DFT code, 4 runs (253 to 254 atoms): 106 to 236 s each on 16 vCPUs (AMD EPYC, Intel Xeon, Intel Xeon 6975P-C).", "sketches of the reaction's routes from a model of springs: 2 s on 2 vCPUs (AMD EPYC).", "searches for saddles and their ends with a learned potential, and not DFT (254 atoms): 15 s on one shared H100.", "r²SCAN single point in our DFT code, 2 runs (254 atoms): 42 to 60 s each on 16 vCPUs (AMD EPYC 9R45, Intel Xeon 6975P-C).", "r²SCAN relaxation of a reaction's end in our DFT code, 4 runs (254 atoms): 75 to 418 s each on 16 vCPUs (AMD EPYC 9755, AMD EPYC 9R45, Intel Xeon).", "search of the reaction's routes with the learned potential PET-MAD (254 atoms): 857 s on 16 vCPUs (AMD EPYC).", "r²SCAN elastic band in our DFT code (254 atoms): 1,285 s on 16 vCPUs (Intel Xeon).", "HSE06 relaxation in our DFT code (253 atoms): 286 s on 16 vCPUs (AMD EPYC).", "HSE06 single point with a search for lower states in our DFT code (253 atoms): 45 s on one H200.", "HSE06 relaxation of a reaction's end in our DFT code, 2 runs (254 atoms): 586 to 644 s each on 16 vCPUs (AMD EPYC 9755, Intel Xeon).", "HSE06 elastic band in our DFT code (254 atoms): 2,537 s on 32 vCPUs (AMD EPYC).", "HSE06 single point with a search for lower states in our DFT code, 3 runs (254 atoms): 1,178 to 1,572 s each on 32 vCPUs (AMD EPYC 9755, Intel Xeon).", "HISS single point with a search for lower states in our DFT code, 3 runs (254 atoms): 571 to 1,120 s each on 32 vCPUs (AMD EPYC, AMD EPYC 9755).", "HISS single point with a search for lower states in our DFT code (253 atoms): 56 s on one H200.", "r²SCAN displacements of hydrogen in our DFT code, 3 runs (254 atoms): 207 to 326 s each on 16 vCPUs (Intel Xeon, Intel Xeon 6975P-C)."]}